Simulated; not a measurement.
{"formula": "Sr3Bi2", "space_group": "R-3c", "property": "relaxed structure and formation energy", "method": {"name": "r²SCAN+rVV10", "program": "our DFT code"}, "notes": ["A learned potential took the relaxation's first steps, and DFT finished it. No distortion of lower symmetry was looked for, except any that an order of spins or orbitals brings, so the crystal may be unstable against one.", "The values with spin–orbit coupling rest on a further run, with no atom moved. All the others leave it out. In our tests on six compounds, our DFT code and VASP differed by 0.01 eV per atom on average in the coupling's effect on the formation energy.", "The hull is built from a list of measured and predicted phases of these elements, in the same method. Most of those were relaxed by a learned potential and then loosely by DFT, which in a few left the potential's cell as it was.", "Without spin–orbit coupling, which lowers free atoms of Tl, Pb, Bi and Po, the cohesive energy is too high.", "The formation energy is relative to fcc Sr (ferromagnetic in r²SCAN+rVV10, unlike the real metal; the moments lower that metal by about 8 meV per Sr atom) and rhombohedral Bi.", "Its two gaps alone don't show whether spin–orbit coupling has inverted the bands.", "Without spin–orbit coupling, the gap in r²SCAN+rVV10 of a compound of Pb, Bi or Po can be far wider than the real one, as it is in PbTe and Bi₂Te₃.", "With spin–orbit coupling a gap in r²SCAN+rVV10 is usually too narrow, unless the bands are inverted, so it needn't be nearer the real one than the gap without."], "structure": {"cell": {"a": 8.549, "c": 21.587}, "sites": [["Sr", "18e", 0.2877, 0, 0.25], ["Bi", "12c", 0, 0, 0.1407]], "relaxed_in": "r²SCAN+rVV10", "before_relaxation": {"source": "a calculated one from the Alexandria database", "space_group": "R-3c", "cell": {"a": 8.645, "c": 21.691}, "sites": [["Sr", "18e", 0.2869, 0, 0.25], ["Bi", "12c", 0, 0, 0.1403]]}}, "values": {"formation_energy_eV_per_atom": -1.016, "energy_above_hull_meV_per_atom": 100, "cohesive_energy_eV_per_atom": 3.2, "band_gap_eV": 0.94, "gap_is_direct": true, "least_direct_gap_eV": 0.94, "density_g_per_cm3": 4.96, "volume_Å3_per_atom": 45.54, "magnetic_order": "none", "formation_energy_with_spin_orbit_eV_per_atom": -1.0, "band_gap_with_spin_orbit_eV": 0.65, "least_direct_gap_with_spin_orbit_eV": 0.65, "dimensions_of_bonding": 3, "is_polar": false, "nearest_neighbours_Å": {"Sr–Bi": 3.3}, "neighbours": {"Sr": "4 Bi (2 at 3.30 and 2 at 3.41 Å)", "Bi": "6 Sr (3 at 3.30 and 3 at 3.41 Å) [octahedron, angles 77 to 107°]"}, "lowest_mixture_of_other_formulas": [{"formula": "Sr5Bi3", "space_group": "P6_3/mcm", "share_of_atoms": 0.533, "formation_energy_eV_per_atom": -1.096, "structure_is_from": "the Materials Project"}, {"formula": "Sr4Bi3", "space_group": "Pbam", "share_of_atoms": 0.467, "formation_energy_eV_per_atom": -1.121, "structure_is_by_analogy": true}], "energy_above_that_mixture_meV_per_atom": 92}, "notes_on_the_results": {"notes": ["The crystal lies 100 meV per atom above another structure of this formula, one built by analogy with a form of Sr₃Pt₂, in space group R-3. That structure has a formation energy of −1.116 eV per atom and 39.6 Å³ per atom, and is listed with 15 atoms in its primitive cell. On its own mesh of k-points, that structure's gap is 0.1 eV in r²SCAN+rVV10 (a full calculation, which looks between those k-points, may find it up to 1 eV narrower, or closed).", "The Sr₄Bi₃ in the mixture lies 22 meV per atom below a measured form, which is in space group I-43d (COD 4344124).", "No moments survive from a start with parallel spins.", "The band gap is direct, at Γ."], "on_the_method": {"known_error": "On compounds with a large volume per atom in our tests, it missed measured formation enthalpies by 0.06 eV per atom and volumes by 1.7% on average. Its competing phases and elements may have used any of our builds. Put on one zero, their energies agreed within 0.13 meV per atom in nine of ten, but about one magnetic run in fifty ended in another state."}}, "run_times": {"relaxation_and_ground_state": ["The learned potential PET-MAD, first guess at the structure, which DFT may not use (10 atoms): 17 s on 4 vCPUs (Intel Xeon).", "Our DFT code, r²SCAN+rVV10 single point, 2 runs (10 atoms, 3×3×3 k-mesh): 10 s and 21 s (spin-polarised) on 4 vCPUs (Intel Xeon).", "Our DFT code, r²SCAN+rVV10 relaxation, 2 runs (10 atoms): 8 s (108 k-points, 2 steps) and 13 s (50 k-points, 5 steps) on 16 vCPUs (Intel Xeon).", "Our DFT code, r²SCAN+rVV10 single point with band energies (10 atoms, 4×4×4 k-mesh, bands at 50 k-points): 11 s on 16 vCPUs (Intel Xeon).", "Our DFT code, r²SCAN+rVV10 single point with band energies (10 atoms, 4×4×4 k-mesh, bands at 11 k-points): 22 s on 4 vCPUs (Intel Xeon).", "Our DFT code, r²SCAN+rVV10+SOC single point with band energies, 2 runs (10 atoms, 3×3×3 k-mesh): 12 s (with a search for the band edges over many further k-points) and 14 s (bands at 8 k-points) on 16 vCPUs (Intel Xeon).", "Together these used 20 vCPU-minutes."]}}